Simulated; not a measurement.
{"title": "XeF₂ breaking its Xe–F bond, on bare Cu(111)", "sort": "an etchant's dissociation", "process": "chemical etching, by neutral molecules or atoms in a vacuum, with no ions, light or solvent", "equation": "the surface + XeF₂(g) → F (on 3 Cu) + XeF (on 2 Cu)", "notation": "A star marks an atom that is bound to the rest of the solid, a dot a dangling bond, and (g) one molecule or atom in the gas.", "surface": "bare Cu(111).", "molecules": ["XeF₂, xenon difluoride"], "series": [{"series": "A molecule breaks one of its bonds on a bare surface (the surface: bare Cu(111))", "what_changes": "the etchant", "here": "XeF₂"}, {"series": "A molecule breaks one of its bonds on a bare surface (the etchant: XeF₂)", "what_changes": "the surface and its site", "here": "bare Cu(111)"}], "method": {"slab": "The slab was cut from the bulk crystal, with 4 atomic layers. The lowest 2 are held at the bulk's places. For this record DFT relaxed all but the 32 held atoms of the slab's 64 (Cu₆₄), in a periodic cell of 10.07 by 10.07 Å at 120° (0.88 nm²) that is 25 Å high.", "dft": "Plane-wave PAW DFT, with a cutoff of 570 eV (around which the plane waves fade out), a 4×4 mesh of k-points shifted from Γ by 0.5 and 0.5 of a step, Gaussian smearing of 0.2 eV and a dipole correction. Each gas is one molecule in a box, at the same cutoff. Structures were converged on r²SCAN+rVV10's own forces, to 0.03 eV/Å unless a doubt says otherwise, by our optimiser, in which a learned potential only chooses the next point. Each energy is then a single point with a search for lower electronic states, magnetic ones included. The values in rev-vdW-DF2 and RPBE are such single points on r²SCAN+rVV10's structures, and not those methods' own minima or saddles. RPBE has no dispersion term, so can put a state that dispersion binds, as it does a large adsorbed molecule, far too high.", "search": "Paths were searched with the potential PET-MAD (PET-MAD-S 1.6, learned from r²SCAN without spin), with D3(BJ) added. From 1 choice of reacting atoms it relaxed 80 poses with the bonds half made, tried to climb from 16 of them to saddles, and drove the bonds from 10 other starts, and found 10 paths, repeats included. One of the lowest paths was then tried in DFT. A lower path, or another reaction altogether, may exist. Any barrier between the gas and the path's start wasn't searched for in DFT. Beside those counts, a second search from 39 new starts, with another learned potential, offered DFT no further path. The lowest product was sought from poses of the whole gas, and then by 412 relaxations in another learned potential, with the fragments set down at random sites or as in like cases' products. DFT relaxed 4 of the forms that those searches gave. The times that are listed leave out those searches' runs on the potentials.", "zero_point_terms": "They are harmonic, from the vibrations of 4 atoms at and around the reacting bonds, with all the others held."}, "known_errors": ["This sort of step hasn't been checked against measurements. Where 17 saddles from the same search were set against experiments, mostly for small molecules on silicon and metals, r²SCAN+rVV10's energy from the gas was off by 0.38 eV on average (70% of their mean size), and too low in 16. In a related check of 14 measured bonds of H, O, Cl and I atoms to metals, r²SCAN+rVV10 overbound by a mean 12% (28% in the four with a halogen), where RPBE erred by 5%.", "In a random 44 steps with a whole barrier, a harder search from another seed moved that by a mean 0.04 eV (3%), and lowered no highest saddle by over 0.05 eV, but in two it found only a barrier 0.3 or 0.5 eV (5 or 48%) higher. Of eight with a partial or stray path, it lowered one by 1.05 eV (75% of those barriers' mean). Of 11 with no barrier, it gave a saddle in one. ", "Energies are electronic ones, extrapolated to no smearing, with no zero-point, thermal or entropy terms and no spin–orbit coupling. They hold for this slab and coverage, and the slab's size wasn't varied for this case."], "reacting_bonds": {"mechanism_searched": "One Xe–F bond parts. The halves were drawn towards open atoms of the surface, but are free to end anywhere, or to part further.", "site_and_mechanism": "with only F drawn to Cu", "bonds_to_break": ["F66–Xe65"], "pairs_that_the_search_drew_together": ["Cu49–F66"]}, "outcome": "No barrier was found along this path. DFT followed it downhill to the reacted state. It starts 0.27 eV below the reactants apart, with the gas's nearest atom 3.1 Å from one of the surface's. The lowest product found with no other bond of the gas parted is F (on 3 Cu) + XeF (on 3 Cu).", "values": [{"quantity": "barrier from the path's start to its end", "definition": "No saddle was found, in r²SCAN+rVV10. The other methods didn't test that.", "eV": {"r²SCAN+rVV10": 0.0}}, {"quantity": "reaction energy", "definition": "The energy of the path's end less that of the reactants apart. It's negative where the step releases energy. The product is the minimum in which this path ends, and may not be the lowest.", "eV": {"r²SCAN+rVV10": -2.24, "rev-vdW-DF2": -1.75, "RPBE": -1.07}, "agreement": "The slab's 2 methods with dispersion agree on the sign, and span 0.49 eV, or 22% of r²SCAN+rVV10's value. RPBE, without dispersion, has the same sign as r²SCAN+rVV10.", "zero_point_term_to_add_eV": {"r²SCAN+rVV10": -0.02}}, {"quantity": "reaction energy to the lowest product found", "definition": "The energy of the same bond's splitting, to the lowest product of a separate search over sites and conformers, which a learned potential proposed and DFT relaxed. No path to that product was calculated. This case's series take this value. In it Xe65 is bonded to F67, Cu52, Cu63 and Cu51; F66 is bonded to Cu49, Cu64 and Cu61.", "eV": {"r²SCAN+rVV10": -2.3, "rev-vdW-DF2": -1.79, "RPBE": -1.08}, "agreement": "The slab's 2 methods with dispersion agree on the sign, and span 0.51 eV, or 22% of r²SCAN+rVV10's value. RPBE, without dispersion, has the same sign as r²SCAN+rVV10."}], "states": {"about": "All of these are r²SCAN+rVV10's, unless a key names another method. An atom's number is its place in the cell, and a bonded neighbour is any atom within about 1.3 times the sum of the covalent radii, which at a saddle can be a mere contact. Energies count from the surface before the step, with any arriving gas far away. Where a molecule has no bound empty level, its LUMO is a state of its box. A d band's centre is taken from 10 eV below the Fermi level to 5 eV above. The dipole is the whole cell's, and is positive where its positive end is on top.", "in_order": [{"state": "the surface before the step", "is": "a minimum", "bonded_neighbours_Å": {"Cu49": "9 Cu at 2.50 to 2.52"}, "bader_charges_e": {"Cu49": -0.03}, "work_function_eV": 4.93, "d_band_centres_from_the_fermi_level_eV": {"Cu49": -2.64}, "dipole_e_Å": 0.0}, {"state": "the arriving gas", "is": "a molecule of XeF₂", "lengths_Å": {"F66–Xe65": 1.99}, "bonded_neighbours_Å": {"Xe65": "F66 1.99, F67 1.99", "F66": "Xe65 1.99"}, "bader_charges_e": {"Xe65": 1.21, "F66": -0.6}, "homo_lumo_gap_eV": {"r²SCAN+rVV10": 4.71}}, {"state": "the path's start", "is": "no minimum, but the point from which DFT's free relaxation began, as the potential's search placed it", "energy_eV": -0.27, "lengths_Å": {"F66–Xe65": 2.01, "Cu49–F66": 3.05}}, {"state": "the path's end", "is": "a minimum", "energy_eV": -2.24, "lengths_Å": {"F66–Xe65": 4.08, "Cu49–F66": 2.05}, "bonded_neighbours_Å": {"Cu49": "F66 2.05, 9 Cu at 2.48 to 2.63", "Xe65": "F67 2.22, Cu52 2.76, Cu63 3.02", "F66": "Cu53 2.04, Cu49 2.05, Cu54 2.07"}, "bader_charges_e": {"Cu49": 0.19, "Xe65": 0.38, "F66": -0.71, "sum over the atoms from the gas": -0.96}, "work_function_eV": 6.83, "dipole_e_Å": -0.91, "other_bonds_since_the_reactants": "Cu52–Xe65, Cu53–F66, Cu54–F66 and Cu63–Xe65 formed"}]}, "structures": {"about": "Positions in Å of the reacting groups and the atoms that hold them, with the vacuum along +z. The minima and saddles are r²SCAN+rVV10's. The slab is periodic in its plane, so two bonded atoms may be printed a cell apart.", "the path's start": "Cu49 -0.01 5.82 12.18; Cu52 1.25 3.64 12.13; Cu53 2.51 5.82 12.14; Cu54 1.25 8.01 12.15; Cu63 -0.01 1.46 12.14; Xe65 0.07 4.83 16.59; F66 0.10 6.29 15.20; F67 0.04 3.41 17.99", "the path's end": "Cu49 -0.06 5.80 12.17; Cu52 1.25 3.60 12.15; Cu53 2.57 5.80 12.18; Cu54 1.25 8.05 12.19; Cu63 -0.01 1.46 12.15; Xe65 1.11 2.60 14.71; F66 1.25 6.51 13.57; F67 1.11 2.52 16.93"}, "run_times": ["search for the step's paths with the learned potential PET-MAD and D3(BJ) (67 atoms): 1,028 s on 16 vCPUs (AMD EPYC).", "starts for a second search with the learned potential PET-MAD and D3(BJ) (67 atoms): 219 s on 8 vCPUs (AMD EPYC).", "searches for saddles and their ends with a learned potential, and not DFT (67 atoms): 19 s on one shared H100.", "r²SCAN+rVV10 relaxation, with the learned potential PET-MAD choosing the steps, 5 runs (64 to 67 atoms): 169 to 1,333 s each on 16 vCPUs (AMD EPYC 9755, Intel Xeon, Intel Xeon 6975P-C).", "r²SCAN+rVV10 single point, with a search for lower electronic states, 7 runs (64 to 67 atoms): 902 to 1,752 s each on 16 vCPUs (AMD EPYC, AMD EPYC 9755, Intel Xeon, Intel Xeon 6975P-C).", "r²SCAN+rVV10 relaxation of a molecule in the DFT code, with the learned potential PET-MAD choosing the steps (3 atoms): 23 s on 8 vCPUs (AMD EPYC).", "r²SCAN+rVV10 single point of a molecule in the DFT code, with a search for lower electronic states (3 atoms): 21 s on 8 vCPUs (AMD EPYC).", "r²SCAN+rVV10 search for saddles and their ends in the DFT code, with the learned potential PET-MAD choosing the steps (67 atoms): 1,738 s on 16 vCPUs (AMD EPYC).", "rev-vdW-DF2 single point, with a search for lower electronic states, 3 runs (64 to 67 atoms): 350 to 742 s each on 16 vCPUs (AMD EPYC, AMD EPYC 9755).", "RPBE single point, with a search for lower electronic states, 3 runs (64 to 67 atoms): 257 to 674 s each on 16 vCPUs (AMD EPYC, AMD EPYC 9755).", "rev-vdW-DF2 single point of a molecule in the DFT code, with a search for lower electronic states (3 atoms): 26 s on 8 vCPUs (Intel Xeon).", "RPBE single point of a molecule in the DFT code, with a search for lower electronic states (3 atoms): 15 s on 8 vCPUs (Intel Xeon).", "r²SCAN+rVV10 force constants by finite differences in the DFT code, 2 runs (64 to 67 atoms): 402 to 1,459 s each on 16 vCPUs (AMD EPYC, Intel Xeon).", "r²SCAN+rVV10 force constants by finite differences in the DFT code (3 atoms): 111 s on 8 vCPUs (Intel Xeon)."]}